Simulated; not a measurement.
{"formula": "CeO2", "space_group": "Fm-3m", "property": "barrier to an ion's migration", "of": {"ion": "O", "charge": -2, "mechanism": "vacancy", "path": "the easiest"}, "method": {"name": "r²SCAN in a supercell, on paths from nudged elastic bands in the learned potential PET-OMat", "program": "The DFT code, with UPET 0.3.1 and ASE 3.30 for the paths", "known_error": "For doubly charged ions in crystals without moments we have compared only four barriers with measurements, which plain r²SCAN missed by 0.1 to 0.3 eV, three of them too low."}, "notes": ["The barrier is the least energy, above the lowest form of one isolated vacancy, at which the hops that were found join into an endless path. The energy to make the vacancy, its binding to other defects, and zero-point motion are left out.", "The supercell has 48 atoms and repeats every 9.4 Å, with the crystal's lattice held. The vacancy is made by removing O²⁻, against a uniform background charge, so no polaron goes with it.", "Fixed settings of the search for hops, unless a run says otherwise: BFGS relaxes the defect's forms to 0.015 eV/Å or for 150 steps, whichever comes first. A band starts with 5 to 9 images between its ends, and has springs of 1 eV/Å² and the improved tangent. FIRE moves it to 0.3 eV/Å or for 25 steps, and then, with its top image climbing and looser limits for the others, to 0.04 eV/Å or for 80 steps. A band that passes a resting place is split there. A top image that hasn't settled is then moved on its own, by BFGS. A hop is given up if its ends relax to other places, if over 0.12 eV/Å is left on its top image, or if an atom jumps over 2.2 Å between images. In a larger cell BFGS relaxes each form and saddle to 0.01 eV/Å or for 110 steps, with a saddle kept from moving along its band. Any band still running 120 minutes into the search is stopped, and so is any relaxation at 180 minutes.", "Fixed settings of DFT's correction of a hop: it takes up to 10 quasi-Newton steps, which start from the potential's force constants and move no atom over 0.2 Å. They end once the next is predicted to change the energy by under 0.02 eV, or 0.06 after the last that is allowed, and that change is added. A saddle whose first forces reach 0.15 eV/Å (rms) is also tested by a step off it.", "The remaining notes are on the crystal's structure and ground state.", "The gap in r²SCAN is typically 20 to 30% too narrow, by our tests."], "caution": "Some of these results are doubtful; see the notes after them.", "values": {"barrier_eV": 0.58, "path_crosses_the_crystal": "in all three directions", "hops_calculated_in_DFT": [{"between": "two O sites", "length_Å": 2.72, "direction": "along ⟨100⟩", "saddle_above_the_lowest_form_eV": 0.58}], "neighbours_of_the_moving_ion": {"at_the_limiting_saddle": "2 Ce at 2.12 Å and 8 O at 3.00 Å", "nearest_other_atom_there": "Ce at 3.40 Å", "nearest_Ce_there_had_they_not_moved": "1.92 Å", "nearest_Ce_when_it_is_on_its_lattice_site": "4 at 2.35 Å"}, "by_the_learned_potential_alone": {"barrier_without_size_correction_eV": 0.58, "energies_along_the_limiting_hop_without_size_correction_eV": [0.0, 0.16, 0.44, 0.58, 0.47, 0.18, 0.0], "limiting_hop_bows_by_Å": 0.0}}, "structure": {"cell": {"a": 5.438}, "sites": [["Ce", "4a", 0, 0, 0], ["O", "8c", 0.25, 0.25, 0.25]], "relaxed_in": "r²SCAN", "starting_structure": "a measured one from the Crystallography Open Database"}, "ground_state": {"method": "r²SCAN", "program": "dft", "energy_above_hull_meV_per_atom": 0, "magnetic_order": "none"}, "notes_on_the_results": {"notes": ["The potential's own values and the neighbours at the saddle come from structures that the learned potential PET-OMat relaxed and DFT didn't. The potential was trained on PBE, and has no notion of charge.", "For the vacancy and the saddle, DFT's energy is that of a structure which the potential relaxed and DFT didn't, since DFT's forces on it were already small.", "The barrier isn't corrected for the strain between the defect and its periodic copies, which is often worth 0.1 eV. The potential's correction, from a cell of 192 atoms (15.4 Å), wasn't applied, since its energies, on structures that it relaxed and DFT didn't, shift there against each other by up to 0.10 eV, which for an anion's vacancy may come from a change of its charge in the potential, and not from strain. By a sum over point charges, the charge's interaction with its copies makes the barrier too high by about 0.6 eV divided by the static permittivity, which wasn't calculated.", "On the potential's vacancy and saddle, r²SCAN found forces of 0.05 eV/Å (rms), so small that the energy to be gained by relaxing was only estimated.", "In the supercell the potential has 0.58 eV for the saddle that limits its own easiest path, and on the same structures, with no atom moved, a second potential, MACE-MPA-0, has 0.58 eV.", "The search follows a limited number of forms and hops, and can miss a lower path. Of 2 candidate hops, 1 was followed to a saddle."]}, "run_times": {"this_property": ["The learned potential PET-OMat, relaxations and nudged elastic bands for a vacancy's hops (47 atoms, at least 1 path, minima and saddles relaxed again with 191 atoms): 57 s on 16 vCPUs (AMD EPYC).", "The learned potential PET-OMat, finite-difference Hessian to precondition DFT's steps, 2 runs (47 atoms): 25 s each on 4 vCPUs (AMD EPYC).", "r²SCAN single point, 2 runs (47 atoms, 1 k-point, charged cell): 51 to 57 s each on 4 vCPUs.", "Together these used 26 vCPU-minutes."]}}